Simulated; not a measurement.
{"formula": "CsPbI3", "space_group": "Pnma", "property": "cell", "units": {"volume": "Å³ per atom", "a": "Å", "b": "Å", "c": "Å"}, "notes": ["The measured volume is a single paper's, mostly at room temperature, and other papers' can differ from it by 1 or 2%.", "A calculated cell leaves out zero-point and thermal expansion, unless its method names them.", "The starting structure is a measured one from the Crystallography Open Database, with 20 atoms in the primitive cell.", "Two forms have this group. This is the black perovskite, and the yellow form is calculated apart.", "A method without structure_from relaxed the crystal itself. Its time sums all of its runs on this crystal, with any search of magnetic orders. A method with structure_from starts from that ground state, whose runs its time leaves out, and so does one with relaxed_again_from, which then relaxes the crystal by its own method. Runs on elements and free atoms, which many crystals share, are mostly left out too. Machines differ, so like runs' times can differ severalfold. K-points are counted before symmetry."], "calculated": {"the local density approximation": [{"method": "LDA", "program": "our DFT code", "values": {"volume": 43.3, "a": 8.943, "b": 12.207, "c": 7.933}, "vCPU_hours": 0.59, "longest_run": "Our DFT code, LDA single point (20 atoms, 18 k-points, spin-polarised): 1.7 min on 4 vCPUs (Intel Xeon)"}], "GGAs": [{"method": "AM05", "program": "VASP 6.6.1", "values": {"volume": 48.7, "a": 9.005, "b": 12.515, "c": 8.643}}, {"method": "BLYP", "program": "our DFT code", "values": {"volume": 54.55, "a": 9.338, "b": 12.939, "c": 9.03}, "vCPU_hours": 0.56, "longest_run": "Our DFT code, BLYP relaxation (20 atoms, 12 k-points, 6 steps): 97 s on 4 vCPUs (Intel Xeon)"}, {"method": "PBE", "program": "VASP 6.6.1", "values": {"volume": 50.31, "a": 9.117, "b": 12.649, "c": 8.725}}, {"method": "PBE", "program": "our DFT code", "values": {"volume": 50.32, "a": 9.116, "b": 12.643, "c": 8.732}, "vCPU_hours": 0.72, "longest_run": "Our DFT code, PBE single point (20 atoms, 18 k-points, spin-polarised): 2.1 min on 4 vCPUs (Intel Xeon)"}, {"method": "PBEsol", "program": "our DFT code", "values": {"volume": 46.37, "a": 8.962, "b": 12.372, "c": 8.364}, "vCPU_hours": 0.58, "longest_run": "Our DFT code, PBEsol single point (20 atoms, 18 k-points, spin-polarised): 98 s on 4 vCPUs (Intel Xeon)"}, {"method": "PBEsol", "program": "VASP 6.6.1", "values": {"volume": 46.4, "a": 8.968, "b": 12.386, "c": 8.354}}, {"method": "revPBE", "program": "our DFT code", "values": {"volume": 53.67, "a": 9.237, "b": 12.903, "c": 9.007}, "vCPU_hours": 0.55, "longest_run": "Our DFT code, revPBE relaxation (20 atoms, 12 k-points, 6 steps): 95 s on 4 vCPUs (Intel Xeon)"}, {"method": "RPBE", "program": "our DFT code", "values": {"volume": 54.54, "a": 9.279, "b": 12.974, "c": 9.061}, "vCPU_hours": 0.68, "longest_run": "Our DFT code, RPBE relaxation (20 atoms, 12 k-points, 6 steps): 1.7 min on 4 vCPUs (Intel Xeon)"}], "GGAs with dispersion forces": [{"method": "BEEF-vdW", "program": "VASP 6.6.1", "values": {"volume": 51.74, "a": 9.234, "b": 12.803, "c": 8.752}}, {"method": "optB86b-vdW", "program": "VASP 6.6.1", "values": {"volume": 46.5, "a": 9.137, "b": 12.49, "c": 8.15}}, {"method": "optB88-vdW", "program": "VASP 6.6.1", "values": {"volume": 47.15, "a": 9.182, "b": 12.534, "c": 8.194}}, {"method": "PBE+D3", "program": "our DFT code", "values": {"volume": 47.21, "a": 9.01, "b": 12.479, "c": 8.397}, "vCPU_hours": 0.72, "longest_run": "Our DFT code, PBE+D3 single point (20 atoms, 18 k-points, spin-polarised): 2.0 min on 4 vCPUs (Intel Xeon)"}, {"method": "rev-vdW-DF2", "program": "VASP 6.6.1", "values": {"volume": 46.88, "a": 9.138, "b": 12.505, "c": 8.204}}, {"method": "revPBE+D3", "program": "our DFT code", "values": {"volume": 47.86, "a": 8.951, "b": 12.556, "c": 8.517}, "vCPU_hours": 0.63, "longest_run": "Our DFT code, revPBE+D3 relaxation (20 atoms, 12 k-points, 6 steps): 1.7 min on 4 vCPUs (Intel Xeon)"}, {"method": "rVV10", "program": "VASP 6.6.1", "caution": "Some of these results are doubtful; see the notes after them.", "values": {"volume": 47.2, "a": 9.255, "b": 12.562, "c": 8.12}, "notes_on_the_results": {"notes": ["Its relaxation moved far from the starting structure, so its bonding may differ from the real crystal's."]}}, {"method": "vdW-DF-cx", "program": "VASP 6.6.1", "values": {"volume": 46.32, "a": 9.064, "b": 12.463, "c": 8.2}}, {"method": "vdW-DF2", "program": "VASP 6.6.1", "values": {"volume": 51.93, "a": 9.406, "b": 12.837, "c": 8.602}}, {"method": "vdW-DF3-opt2", "program": "VASP 6.6.1", "caution": "Some of these results are doubtful; see the notes after them.", "values": {"volume": 46.15, "a": 9.144, "b": 12.468, "c": 8.096}, "notes_on_the_results": {"notes": ["Its relaxation moved far from the starting structure, so its bonding may differ from the real crystal's."]}}], "meta-GGAs": [{"method": "LAK", "program": "VASP 6.6.1", "values": {"volume": 50.07, "a": 9.263, "b": 12.672, "c": 8.531}}, {"method": "MS2", "program": "VASP 6.6.1", "values": {"volume": 48.25, "a": 9, "b": 12.518, "c": 8.565}}, {"method": "revTPSS", "program": "VASP 6.6.1", "values": {"volume": 49.19, "a": 9.084, "b": 12.595, "c": 8.599}}, {"method": "r²SCAN", "program": "our DFT code", "values": {"volume": 48.84, "a": 9.065, "b": 12.57, "c": 8.571}, "vCPU_hours": 0.64, "longest_run": "Our DFT code, r²SCAN single point (20 atoms, 18 k-points, spin-polarised): 1.7 min on 4 vCPUs (Intel Xeon)"}, {"method": "r²SCAN", "program": "VASP 6.6.1", "values": {"volume": 48.84, "a": 9.072, "b": 12.575, "c": 8.562}}, {"method": "r²SCAN", "program": "ABINIT 10.8.3", "values": {"volume": 48.94, "a": 9.073, "b": 12.584, "c": 8.573}}, {"method": "r²SCAN+D3", "program": "our DFT code", "values": {"volume": 47.4, "a": 9.045, "b": 12.483, "c": 8.396}, "vCPU_hours": 0.81, "longest_run": "Our DFT code, r²SCAN+D3 single point (20 atoms, 18 k-points, spin-polarised): 2.5 min on 4 vCPUs (Intel Xeon)"}, {"method": "r²SCAN+D4", "program": "our DFT code", "values": {"volume": 47.83, "a": 9.047, "b": 12.504, "c": 8.456}, "vCPU_hours": 0.75, "longest_run": "Our DFT code, r²SCAN+D4 single point (20 atoms, 18 k-points, spin-polarised): 2.5 min on 4 vCPUs (Intel Xeon)"}, {"method": "r²SCAN+rVV10", "program": "our DFT code", "values": {"volume": 46.7, "a": 9.057, "b": 12.462, "c": 8.275}, "vCPU_hours": 0.72, "longest_run": "Our DFT code, r²SCAN+rVV10 single point with band energies (20 atoms, 18 k-points, bands at 47 k-points): 32 s on 16 vCPUs (AMD EPYC)"}, {"method": "r²SCAN-L", "program": "VASP 6.6.1", "values": {"volume": 48.5, "a": 9.102, "b": 12.552, "c": 8.49}}, {"method": "SCAN", "program": "VASP 6.6.1", "values": {"volume": 48.17, "a": 9.047, "b": 12.532, "c": 8.498}}], "hybrid functionals": [{"method": "B3LYP", "program": "our DFT code", "values": {"volume": 52.69, "a": 9.234, "b": 12.809, "c": 8.91}, "vCPU_hours": 1.7, "longest_run": "Our DFT code, B3LYP relaxation (20 atoms, 8 k-points, 5 steps): 1.8 min on 32 vCPUs (AMD EPYC)"}, {"method": "HSE06", "program": "our DFT code", "notes": ["If this is a halide perovskite, that gap is far too narrow: in our tests by 0.5 eV with germanium, and in static cubic cells by 1.1 to 2.1 with tin and 1.5 with lead."], "values": {"volume": 49.39, "a": 9.06, "b": 12.573, "c": 8.672}, "vCPU_hours": 2.1, "longest_run": "Our DFT code, HSE06 relaxation (20 atoms, 8 k-points, 5 steps): 2.1 min on 32 vCPUs (AMD EPYC)"}, {"method": "HSE06", "program": "VASP 6.6.1", "values": {"volume": 49.66, "a": 9.004, "b": 12.514, "c": 8.814}}, {"method": "HSE06+D3", "program": "our DFT code", "values": {"volume": 45.11, "a": 8.973, "b": 12.351, "c": 8.14}, "vCPU_hours": 1.7, "longest_run": "Our DFT code, HSE06+D3 relaxation (20 atoms, 8 k-points, 5 steps): 80 s on 32 vCPUs (AMD EPYC)"}, {"method": "HSEsol", "program": "our DFT code", "values": {"volume": 46.63, "a": 8.945, "b": 12.374, "c": 8.426}, "vCPU_hours": 7.5, "longest_run": "Our DFT code, HSEsol relaxation (20 atoms, 8 k-points, 7 steps): 11 min on 32 vCPUs (AMD EPYC)"}, {"method": "PBE0", "program": "our DFT code", "values": {"volume": 49.31, "a": 9.06, "b": 12.569, "c": 8.661}, "vCPU_hours": 2.1, "longest_run": "Our DFT code, PBE0 relaxation (20 atoms, 8 k-points, 5 steps): 2.4 min on 32 vCPUs (AMD EPYC)"}, {"method": "r²SCAN0", "program": "our DFT code", "values": {"volume": 48.43, "a": 9.042, "b": 12.534, "c": 8.546}, "vCPU_hours": 1.9, "longest_run": "Our DFT code, r²SCAN0 relaxation (20 atoms, 8 k-points, 4 steps): 2.1 min on 32 vCPUs (AMD EPYC)"}, {"method": "r²SCANh", "program": "our DFT code", "values": {"volume": 48.69, "a": 9.062, "b": 12.559, "c": 8.556}, "vCPU_hours": 1.3, "longest_run": "Our DFT code, r²SCAN single point (20 atoms, 18 k-points, spin-polarised): 1.7 min on 4 vCPUs (Intel Xeon)"}]}, "without_a_value": [{"methods": ["OFR2 in VASP"], "why": "Our set-up doesn't run it."}]}